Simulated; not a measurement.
{"formula": "Ca2ZnSb2", "space_group": "Pnma", "property": "band gap under pressure", "method": {"name": "r²SCAN+rVV10, from cells of slightly less and more volume with the shape and atoms relaxed, at 0 K", "program": "dft", "known_error": "In our tests of r²SCAN on nine mostly stiff crystals without moments, the gap's dE/d ln V was on average 1.0 eV from the measured one and its dE/dP 7 meV per GPa, though a soft crystal's error per GPa can be many times that."}, "notes": ["The slopes leave out spin–orbit coupling, which can change them.", "The remaining notes are on the crystal's structure and ground state.", "With spin–orbit coupling a gap in r²SCAN+rVV10 is usually too narrow, so it needn't be nearer the real one than the gap without."], "caution": "Some of these results are doubtful; see the notes after them.", "structure": {"cell": {"a": 7.188, "b": 4.522, "c": 17.019}, "sites": [["Ca", "4c", 0.019, 0.25, 0.232], ["Ca", "4c", 0.2275, 0.25, 0.4513], ["Zn", "4c", 0.1419, 0.25, 0.6582], ["Sb", "4c", 0.2605, 0.25, 0.8178], ["Sb", "4c", 0.2608, 0.25, 0.0813]], "relaxed_in": "r²SCAN+rVV10", "starting_structure": "a guess, made by putting other elements into another crystal's structure, and relaxing or resizing it with learned potentials"}, "values": {"gap_slope_with_pressure_meV_per_GPa": null, "gap_slope_with_log_volume_eV": null, "least_direct_gap_slope_with_log_volume_eV": null, "hydrostatic_bulk_modulus_GPa": 33.7}, "ground_state": {"method": "r²SCAN+rVV10", "program": "dft", "energy_above_hull_meV_per_atom": 0, "band_gap_eV": 0.37, "band_gap_with_spin_orbit_eV": 0.26, "magnetic_order": "none"}, "notes_on_the_results": {"notes": ["With 1% less and more volume (steps of 0.01 in ln V), and the shape and atoms relaxed, the pressure changes by +0.36 and −0.31 GPa, which is a bulk modulus of 33.7 GPa. Each 1% of volume changes a by 0.71%, b by 0.06% and c by 0.23%.", "The r²SCAN+rVV10 gap changes by −41 meV when squeezed and by +46 meV when stretched. Those make no single slope. The squeezed side alone gives a dE/d ln V of 4.09 eV and the stretched side 4.58, and neither counts as a result.", "The least direct gap changes by −41 meV when squeezed and by +46 meV when stretched. Those make no single slope. The squeezed side alone gives a dE/d ln V of 4.09 eV and the stretched side 4.58, and neither counts as a result.", "The remaining notes are on the crystal's structure and ground state.", "In r²SCAN+rVV10, a gap as narrow as this crystal's is often half the real one, or less."]}, "run_times": {"this_property": ["r²SCAN+rVV10 relaxation in a fixed cell, 8 runs (20 atoms, 80 k-points): from 13 s (1 step) to 32 s (5 steps) on 16 vCPUs (AMD EPYC), summing to 2.9 min.", "r²SCAN+rVV10 single point with band energies, 3 runs (20 atoms, 48 k-points, bands at 29 k-points): 12 to 16 s each on 16 vCPUs, summing to 41 s.", "Together these used 57 vCPU-minutes."]}}